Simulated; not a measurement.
{"formula": "GaBO3", "space_group": "R-3c", "property": "phonon spectrum", "method": {"name": "harmonic phonons by finite displacements in r²SCAN", "program": "The DFT code for the forces and phonopy 4.13 for the interpolation, with our own scripts for the force constants and sums", "known_error": "In our tests of r²SCAN on insulators without moments, the highest optical frequency at Γ, without any longitudinal shift, was typically 1.3% from the measured one (91 crystals) and the entropy at 298 K 1.2% (62), with nine in ten within about 6 and 4%, but one soft polar mode was 30% too low."}, "notes": ["The force constants are from frozen waves at 8 distinct wavevectors, on a superlattice that is at least 14 Å across.", "The LO–TO splitting is from Born charges and ε∞ found by perturbation theory with r²SCAN.", "The optical frequencies at Γ are without the shift of the longitudinal modes.", "The sums over the modes are given whether or not the crystal survives to each temperature, and leave out anharmonicity and thermal expansion.", "An instability between the calculated wavevectors could be missed, as could a weak one to a uniform strain.", "The Debye temperature is that of a Debye spectrum with the same mean frequency, and can lie far from the usual one, which rests on the sound waves.", "The dispersion's lines are in the reciprocal axes of the conventional cell, and run from Γ up to the wave that doubles the primitive cell. A point with * is interpolated, which is least sure for the lowest branches, and can make a real mode imaginary. At ζ = 0 the longitudinal modes have their shift for that direction.", "Wavevectors q are in the reciprocal axes of the conventional cell.", "The remaining notes are on the crystal's structure and ground state.", "The gap in r²SCAN is typically 20 to 30% too narrow, by our tests."], "values": {"has_imaginary_modes": false, "highest_frequency_cm-1": 1422, "optical_frequencies_at_gamma_cm-1": [223, 223, 239, 279, 279, 292, 292, 299, 365, 365, 401, 401, 403, 452, 521, 667, 667, 700, 700, 706, 751, 937, 954, 1249, 1249, 1251, 1251], "highest_longitudinal_frequency_at_gamma_cm-1": 1422, "frequencies_at_zone_boundary_cm-1": {"q = (0, 0, 3/2)": [145, 145, 145, 145, 231, 231, 299, 299, 299, 299, 369, 369, 386, 386, 386, 386, 491, 491, 683, 683, 683, 683, 787, 787, 946, 946, 1250, 1250, 1250, 1250], "q = (0, 1/2, 1)": [152, 156, 180, 190, 227, 249, 283, 292, 324, 334, 350, 351, 403, 431, 432, 438, 446, 458, 633, 640, 680, 698, 723, 737, 950, 950, 1254, 1285, 1306, 1360], "q = (1/2, 0, 1/2)": [178, 178, 186, 186, 231, 231, 260, 260, 340, 340, 359, 359, 395, 395, 413, 413, 466, 466, 638, 638, 692, 692, 731, 731, 949, 949, 1271, 1271, 1348, 1348]}, "dispersion_cm-1": {"(ζ, 0, 0)": {"ζ = 0": [0, 0, 0, 223, 226, 239, 279, 292, 292, 299, 304, 365, 401, 401, 403, 452, 467, 521, 667, 667, 700, 706, 718, 751, 937, 954, 1249, 1251, 1251, 1422], "ζ = 3/4": [130, 131, 179, 208, 221, 254, 282, 288, 312, 324, 356, 356, 388, 393, 413, 435, 452, 482, 649, 669, 684, 688, 752, 752, 945, 949, 1250, 1273, 1300, 1314], "ζ = 3/2": [152, 156, 180, 190, 227, 249, 283, 292, 324, 334, 350, 351, 403, 431, 432, 438, 446, 458, 633, 640, 680, 698, 723, 737, 950, 950, 1254, 1285, 1306, 1360]}, "(ζ, ζ, 0)": {"ζ = 0": [0, 0, 0, 223, 226, 239, 279, 292, 292, 299, 304, 365, 401, 401, 403, 452, 467, 521, 667, 667, 700, 706, 718, 751, 937, 954, 1249, 1251, 1251, 1422], "ζ = 1/3*": [162, 173, 183, 188, 247, 252, 253, 269, 333, 350, 356, 370, 372, 399, 410, 441, 448, 461, 650, 653, 673, 675, 729, 729, 949, 950, 1277, 1283, 1336, 1346], "ζ = 1/2": [152, 156, 180, 190, 227, 249, 283, 292, 324, 334, 350, 351, 403, 431, 432, 438, 446, 458, 633, 640, 680, 698, 723, 737, 950, 950, 1254, 1285, 1306, 1360]}, "(0, 0, ζ)": {"ζ = 0": [0, 0, 0, 223, 223, 279, 279, 292, 292, 299, 356, 365, 365, 401, 401, 403, 466, 521, 667, 667, 700, 700, 751, 818, 937, 954, 1249, 1249, 1251, 1251], "ζ = 3/4*": [74, 74, 132, 199, 199, 283, 283, 284, 303, 303, 358, 369, 369, 391, 400, 400, 473, 512, 671, 671, 695, 695, 761, 810, 939, 952, 1249, 1249, 1252, 1252], "ζ = 3/2": [145, 145, 145, 145, 231, 231, 299, 299, 299, 299, 369, 369, 386, 386, 386, 386, 491, 491, 683, 683, 683, 683, 787, 787, 946, 946, 1250, 1250, 1250, 1250]}}, "density_of_states": {"bin_width_cm-1": 100, "percent_of_modes": [1, 11, 15, 18, 15, 0, 13, 7, 0, 7, 0, 0, 8, 5, 0]}, "mean_frequency_cm-1": 562, "mean_frequency_by_element_cm-1": {"Ga": 229, "B": 912, "O": 556}, "debye_temperature_of_the_mean_frequency_K": 1078, "widest_gap_cm-1": 291, "branch_groups": [{"branches": 18, "range_cm-1": [0, 521], "kinetic_energy_percent": {"O": 59, "Ga": 33}}, {"branches": 6, "range_cm-1": [633, 818], "kinetic_energy_percent": {"O": 74, "B": 25}}, {"branches": 2, "range_cm-1": [937, 954], "kinetic_energy_percent": {"O": 99}}, {"branches": 4, "range_cm-1": [1245, 1422], "kinetic_energy_percent": {"B": 73, "O": 26}}], "zero_point_energy_meV_per_atom": 104.5, "vibrational_free_energy_meV_per_atom": {"50 K": 104, "100 K": 104, "200 K": 99, "298 K": 89, "600 K": 30, "1000 K": -99}, "vibrational_entropy_J_per_K_mol_atoms": {"50 K": 0.3, "100 K": 1.9, "200 K": 7.1, "298 K": 12.3, "600 K": 25.0, "1000 K": 36.3}, "isochoric_heat_capacity_J_per_K_mol_atoms": {"50 K": 0.9, "100 K": 4.4, "200 K": 10.9, "298 K": 15.0, "600 K": 20.9, "1000 K": 23.2}, "isochoric_specific_heat_at_298_K_J_per_g_K": 0.584, "mean_on_site_force_constant_N_per_m": {"Ga": 261, "B": 633, "O": 368}, "rms_displacement_along_one_axis_at_298_K_Å": {"Ga": 0.057, "B": 0.061, "O": 0.064}, "rms_displacement_along_one_axis_at_0_K_Å": {"Ga": 0.035, "B": 0.049, "O": 0.05}, "rms_displacement_by_axis_at_298_K_Å": {"Ga": {"c": 0.059, "perpendicular to c": 0.056}, "B": {"c": 0.069, "perpendicular to c": 0.057}, "O": {"c": 0.073, "perpendicular to c": 0.059}}}, "structure": {"cell": {"a": 4.572, "c": 14.198}, "sites": [["Ga", "6b", 0, 0, 0], ["B", "6a", 0, 0, 0.25], ["O", "18e", 0.301, 0, 0.25]], "relaxed_in": "r²SCAN", "starting_structure": "a measured one from the Crystallography Open Database"}, "ground_state": {"method": "r²SCAN", "program": "dft", "energy_above_hull_meV_per_atom": 0, "magnetic_order": "none"}, "notes_on_the_results": {"notes": ["The zone's boundary is listed only where a wave doubles the cell. The softest mode there has 63% of its kinetic energy on Ga and 30% on O, and moves the atoms mostly perpendicular to c. Ga moves furthest."]}, "run_times": {"this_property": ["r²SCAN single point, 30 runs: from 10 s (10 atoms, 128 k-points) to 23 s (20 atoms, 64 k-points) on 4 vCPUs (AMD EPYC), summing to 9.0 min.", "r²SCAN single point, 33 runs (40 atoms, 32 k-points): 10 to 23 s each on 16 vCPUs (AMD EPYC), summing to 7.5 min.", "r²SCAN DFPT permittivity and Born charges with their ground state (10 atoms, 100 k-points, further k-points of its own for the field's response): 16 s on 4 vCPUs (AMD EPYC).", "phonopy, phonon spectrum and thermal properties from given force constants (10 atoms): 4 s on 4 vCPUs (AMD EPYC).", "phonopy, phonon density of states from given force constants (10 atoms): 3 s on 4 vCPUs (AMD EPYC).", "phonopy, phonon dispersion from given force constants (10 atoms): 2 s on 4 vCPUs (AMD EPYC).", "Together these used 2.6 vCPU-hours."]}}